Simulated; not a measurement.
{"formula": "Li2GeO3", "space_group": "Cmc2_1", "property": "point defect", "of": {"defect": "Al on Ge's site"}, "method": {"name": "HSE06 supercell at one k-point, with the atoms held where r²SCAN left them after a search in PBEsol, and corrected for its size", "program": "VASP 6.6.1, with our DFT code for the band gap and the permittivities, and pydefect 0.10.1 for the correction"}, "notes": ["Charges from +1 to −1 were calculated, in a supercell of 72 atoms whose images lie 9.6 Å apart. There, at one mean-value k-point, away from Γ, VASP relaxed eleven defect structures with PBEsol, and then, with r²SCAN, the best at each charge that the defect held. A relaxation stops, often at its first step in the second functional, once it is predicted to gain under 4 meV more in the first or 8 meV in the second, and that gain is counted. One that runs out of steps may have up to 50 meV left. The size correction (after Kumagai and Oba) uses a static permittivity of 5.8 to 7.5 by axis.", "This Al has no valence electron left to give once the defect's charge is −1, so at +1 the further holes are on the host's atoms. Only the nearest neighbours are listed, so longer bonds may be left out.", "The remaining notes are on the crystal's structure and ground state.", "The gap in r²SCAN is typically 20 to 30% too narrow, by our tests."], "caution": "Some of these results are doubtful; see the notes after them.", "structure": {"cell": {"a": 9.583, "b": 5.449, "c": 4.852}, "sites": [["Li", "8b", 0.1755, 0.158, 0], ["Ge", "4a", 0, 0.3209, 0.4912], ["O", "4a", 0, 0.3655, 0.8621], ["O", "8b", 0.1532, 0.1813, 0.3974]], "relaxed_in": "r²SCAN", "starting_structure": "a measured one from the Crystallography Open Database"}, "values": {"host_band_gap_eV": 5.67, "stable_charges": [1, 0, -1], "transition_levels": [{"charges": "+1/0", "above_valence_band_eV": 0.97, "below_conduction_band_eV": 4.7}, {"charges": "0/-1", "above_valence_band_eV": 1.64, "below_conduction_band_eV": 4.03}]}, "ground_state": {"method": "r²SCAN", "program": "our DFT code", "energy_above_hull_meV_per_atom": 5, "magnetic_order": "none"}, "notes_on_the_results": {"notes": ["VASP then ran HSE06 on three of the defect's structures and on the perfect cell, with the atoms held. Those are the states that were stable in r²SCAN or might become so, and the hybrid hasn't tested any other charge. The valence-band top is the perfect cell's highest level, moved by r²SCAN's step from its k-point to the true top, and the gap of 5.7 eV is HSE06's by our DFT code.", "As the Fermi level rises through the gap, the defect's charge goes from +1 to 0, then −1. (+1/0) lies 0.97 eV above the valence-band top and 4.70 eV below the conduction-band bottom. (0/−1) lies 1.64 eV above the valence-band top and 4.03 eV below the conduction-band bottom.", "Counting from the valence-band top, the study from r²SCAN's energies, in the same gap, has (+1/0) at 0.56 eV; (0/−1) at 1.81 eV.", "At a charge of −1, it has 4 O at 1.71 to 1.82 Å, where Ge had 4 O at 1.72 to 1.82 Å. At a charge of 0, with one unpaired electron and 90% of the atoms' spin on two O, it has 4 O at 1.74 to 1.78 Å, where Ge had 4 O at 1.72 to 1.82 Å. At a charge of +1, it has 4 O at 1.71 to 1.77 Å, where Ge had 4 O at 1.72 to 1.82 Å, and lies 0.3 Å off the site, and 2 O atoms have moved 0.8 Å off their sites, and two O have formed a bond of 1.56 Å.", "In the study in r²SCAN, the last hole at a charge of +1 is bound hardly more deeply, if at all, than one that traps itself in the perfect crystal, which gains 0.90 eV with its self-interaction avoided. So it may belong or pass to the host, and that charge may not be stable. HSE06 often makes so wide a gap too narrow, by a few tenths of an eV or, in the widest, by over 2 eV, so levels may lie further from one edge or both than is given, and one just inside the true gap may be missed.", "The remaining notes are on the crystal's structure and ground state.", "The crystal lies 5 meV per atom above another structure of this formula, one built by analogy with a form of Li₂SnO₃, in space group C2/c."], "on_the_method": {"known_error": "Only two deep acceptors' levels were checked, which were 0.06 and 0.13 eV deeper than measured."}}, "run_times": {"this_property": ["Our DFT code, r²SCAN single point (12 atoms, 96 k-points): 5 s on 4 vCPUs (Intel Xeon 6975P-C).", "Our DFT code, HSE06 single point with band energies (12 atoms, 48 k-points, bands at 3 k-points): 31 s on 16 vCPUs (AMD EPYC).", "Our DFT code, r²SCAN single point with band energies (12 atoms, 162 k-points, bands at 4 k-points): 13 s on 4 vCPUs (AMD EPYC).", "Our DFT code, r²SCAN DFPT Γ-point phonons, permittivity and Born charges with their ground state (12 atoms, 96 k-points, further k-points of its own for the field's response): 35 s on 4 vCPUs (AMD EPYC 9R45).", "pydefect, finite-size charge corrections, 12 runs: 2 to 4 s each on 4 vCPUs, summing to 29 s.", "Its runs, timed or not, include those on the perfect crystal, and the semilocal search for the defect's structures."]}}